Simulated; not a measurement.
{"formula": "NbV5Cr6", "space_group": "Immm", "property": "orbital make-up of the electronic states", "method": {"name": "r²SCAN, with Löwdin's projections of the states", "program": "our DFT code", "known_error": "In our tests on 61 crystals, our DFT code and VASP agreed within 0.05 eV on a centre and 1 point on a share nine times in ten, but another choice of orbitals often changes a share by 10 to 60% of itself, and typically moves a centre by 0.1 eV, or by 0.3 for an early metal's d and 0.7 for a metal's p."}, "notes": ["Our DFT code projects the states on free atoms' orbitals, made orthogonal by Löwdin's method, and our own script averages over energy, so counts and shares are approximate.", "A shell's centre is the mean energy of the middle 80% of its filled states, over all its element's atoms, and its marks are the means around their 10% and 90% points. Its count includes its share of the bonds, so a formally empty shell has one too.", "Energies are from the Fermi level, and states are counted down to −17 eV. A shell may have gaps between its marks, so its centre is a mean and needn't be a level. Weight in a distant band can pull a mark far out, and the centre too.", "Densities of states are of both spins, and are converged to about 5%, except beside narrow peaks and in dips. Those at the Fermi level are averaged over about 0.1 eV, so beside a steep edge they take in its tail.", "The rest of the states lies in shells that aren't named, such as most elements' outer s, or in no orbital, as between the atoms. Most metals' empty p shells aren't projected on, so their neighbours' counts and shares take in part of that weight.", "The remaining notes are on the crystal's structure and ground state.", "r²SCAN puts the magnetic metals Cr, Fe and Co too low in energy beside many of their compounds, so one that has been made can seem unstable, most of all where that element is among its competing phases.", "r²SCAN can give a metal moments that are too large, or that the real one lacks, and can choose the wrong order."], "structure": {"cell": {"a": 4.208, "b": 5.968, "c": 12.647}, "sites": [["Nb", "2a", 0, 0, 0], ["V", "2d", 0.5, 0, 0.5], ["V", "4i", 0, 0, 0.333], ["V", "4j", 0.5, 0, 0.1688], ["Cr", "4h", 0, 0.242, 0.5], ["Cr", "8l", 0, 0.2538, 0.1696]], "relaxed_in": "r²SCAN", "starting_structure": "a calculated one from the Alexandria database"}, "values": {"filled_shells": {"Nb 4d": {"electrons_per_atom": 4.4, "centre_eV": -2.28, "lower_mark_eV": -3.7, "upper_mark_eV": -0.6}, "V 3d": {"electrons_per_atom": 3.9, "centre_eV": -1.54, "lower_mark_eV": -3.1, "upper_mark_eV": -0.3}, "Cr 3d": {"electrons_per_atom": 5.2, "centre_eV": -1.63, "lower_mark_eV": -3.2, "upper_mark_eV": -0.4}}, "states_at_the_fermi_level_per_eV_per_atom": 0.98, "mean_states_per_eV_per_atom_in_ranges_from_the_fermi_level": {"−1.5 to 0 eV": 1.63, "−0.3 to 0 eV": 1.22, "0 to 0.3 eV": 0.78, "0 to 1.5 eV": 0.46}, "shares_at_the_fermi_level_percent": {"V 3d": 41, "Cr 3d": 37, "Nb 4d": 6, "the rest": 16}, "states_at_the_fermi_level_per_eV_per_atom_of_its_element": {"Nb 4d": 0.7, "V 3d": 0.96, "Cr 3d": 0.73}}, "ground_state": {"method": "r²SCAN", "program": "our DFT code", "energy_above_hull_meV_per_atom": 80, "magnetic_order": "ferrimagnetic"}, "notes_on_the_results": {"notes": ["Within 1.5 eV of the Fermi level the density of states, per eV and atom and averaged over about 0.1 eV, is highest (2.06) at −0.95 eV. It stays above half of that from −2.23 to −0.03 eV, which reaches beyond those 1.5 eV. Within 1.5 eV of the Fermi level it is lowest (0.29) at +1.20 eV."]}, "run_times": {"this_property": ["Our DFT code, r²SCAN single point with density of states (12 atoms, 9×9×9 k-mesh, 17×17×17 k-mesh for the density of states, spin-polarised): 92 s on 16 vCPUs (AMD EPYC)."]}}